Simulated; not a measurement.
{"formula": "LiAg", "space_group": "Pm-3m", "property": "Raman spectrum", "method": {"name": "harmonic modes at Γ, from force constants by perturbation theory in r²SCAN", "program": "The DFT code, with our own scripts for the modes and their symmetries", "known_error": "In our tests on 8 metals, half of 23 measured Raman lines were met within 2.1%, but three were 13 to 15% off."}, "notes": ["The k-points can move a metal's low modes far: in our tests a denser mesh raised one by half in one metal, and made a large imaginary one real in another.", "The remaining notes are on the crystal's structure and ground state.", "A real form can lie above another if it is made at high pressure or temperature. DFT can also misrank two forms, as r²SCAN puts rutile above anatase, and hcp Co above bcc."], "values": {"lines_allowed_by_symmetry": 0, "strongest_line_cm-1": null, "strongest_line_percent_of_area": null, "strongest_line_efficiency_1e-9_per_cm_per_sr": 0, "total_efficiency_1e-9_per_cm_per_sr": 0, "lines": [], "optical_modes_by_where_symmetry_allows_them": {"infrared": "T1u"}}, "structure": {"cell": {"a": 3.143}, "sites": [["Li", "1a", 0, 0, 0], ["Ag", "1b", 0.5, 0.5, 0.5]], "relaxed_in": "r²SCAN", "starting_structure": "a measured one from the Crystallography Open Database"}, "ground_state": {"method": "r²SCAN", "program": "dft", "energy_above_hull_meV_per_atom": 11, "magnetic_order": "none"}, "notes_on_the_results": {"notes": ["There is no first-order Raman line. Weaker scattering by pairs of phonons isn't calculated.", "A separate calculation of its harmonic spectrum, by frozen waves, found no imaginary mode at its own wavevectors.", "The remaining notes are on the crystal's structure and ground state.", "The crystal lies 11 meV per atom above another structure of this formula, one from Alexandria in space group I4_1/amd."]}, "run_times": {"this_property": ["r²SCAN DFPT Γ-point phonons with their ground state (2 atoms, 6,912 k-points): 26 s on 16 vCPUs (Intel Xeon)."]}}